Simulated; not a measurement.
{"formula": "CaBi2TiO6", "space_group": "R3", "property": "elastic stiffness", "method": {"name": "r²SCAN, from the stresses under strains of about 1% with the atoms relaxed, at 0 K", "program": "dft", "known_error": "In our tests of r²SCAN on semiconductors and insulators without moments, the bulk modulus was typically 6% from the measured one (167 crystals), and the shear modulus 4%, mostly too high (57)."}, "notes": ["The constants are the independent ones, in Voigt's notation, with x along a and y in the plane of a and b.", "The first three moduli are a polycrystal's, as Hill's means of Reuss's and Voigt's bounds, and they give the sound speeds and the Debye temperature. The hydrostatic bulk modulus is a single crystal's, in the limit of zero pressure. The minimum conductivity is Cahill's estimate of what vibrations alone would carry in the same solid fully disordered, at high temperature, and isn't the crystal's.", "An elastically stable crystal can still have unstable vibrations.", "The values leave out spin–orbit coupling.", "The remaining notes are on the crystal's structure and ground state.", "With spin–orbit coupling a gap in r²SCAN is usually too narrow, so it needn't be nearer the real one than the gap without."], "caution": "Some of these results are doubtful; see the notes after them.", "values": {"bulk_modulus_GPa": 82.8, "shear_modulus_GPa": 25.3, "young_modulus_GPa": 68.9, "poisson_ratio": 0.36, "elastically_stable": true, "elastic_constants_GPa": {"C11": 166, "C12": 125, "C13": 36.9, "C33": 93.8, "C44": 30.7, "C14": 6.2, "C15": -12.9}, "density_g_per_cm3": 7.09, "hydrostatic_bulk_modulus_GPa": 74.2, "bulk_modulus_bounds_GPa": [74.2, 91.4], "shear_modulus_bounds_GPa": [19.1, 31.5], "universal_anisotropy_index": 3.5, "bulk_over_shear_modulus": 3.27, "young_moduli_along_x_y_z_GPa": [50.3, 50.3, 84.4], "linear_compressibilities_along_x_y_z_per_TPa": [2.32, 2.32, 8.83], "longitudinal_sound_speed_km_per_s": 4.05, "transverse_sound_speed_km_per_s": 1.89, "mean_sound_speed_km_per_s": 2.13, "debye_temperature_K": 262, "minimum_lattice_thermal_conductivity_W_per_m_K": 0.75}, "structure": {"cell": {"a": 5.793, "c": 14.543}, "sites": [["Ca", "3a", 0, 0, 0], ["Bi", "3a", 0, 0, 0.2214], ["Bi", "3a", 0, 0, 0.7144], ["Ti", "3a", 0, 0, 0.5031], ["O", "9b", 0.031, 0.7545, 0.6047], ["O", "9b", 0.0951, 0.3396, 0.1125]], "relaxed_in": "r²SCAN", "starting_structure": "a calculated one from the Alexandria database"}, "ground_state": {"method": "r²SCAN", "program": "dft", "energy_above_hull_meV_per_atom": 64, "magnetic_order": "none"}, "notes_on_the_results": {"notes": ["The crystal is so anisotropic that its polycrystal's shear modulus, and what follows from that, is only a rough guide.", "The remaining notes are on the crystal's structure and ground state.", "Without spin–orbit coupling, a wide gap in r²SCAN of an oxide of Bi is typically within about 10% of the measured edge of absorption."]}, "run_times": {"this_property": ["r²SCAN relaxation in a fixed cell for the elastic constants, 4 runs (10 atoms, 5×5×5 k-mesh, 6 steps): 12 to 22 s each on 16 vCPUs (AMD EPYC), summing to 64 s.", "r²SCAN relaxation in a fixed cell for the elastic constants (10 atoms, 5×5×5 k-mesh, 3 steps): 9 s on 4 vCPUs (AMD EPYC).", "Together these used 18 vCPU-minutes."]}}